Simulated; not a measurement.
{"formula": "NiPt2Cu", "space_group": "I4/mmm", "property": "relaxed structure and formation energy", "method": {"name": "r²SCAN", "program": "our DFT code", "known_error": "On magnetic metals in our tests, it missed measured formation enthalpies by 0.08 eV per atom and volumes by 2% on average. Its competing phases and elements may have used any of our builds. Put on one zero, their energies agreed within 0.13 meV per atom in nine of ten, but about one magnetic run in fifty ended in another state."}, "notes": ["A learned potential took the relaxation's first steps, and DFT finished it. No distortion of lower symmetry was looked for, except any that an order of spins or orbitals brings, so the crystal may be unstable against one.", "The values with spin–orbit coupling rest on a further run, with no atom moved and the spins started along c. All the others leave it out. In our tests on six compounds, our DFT code and VASP differed by 0.01 eV per atom on average in the coupling's effect on the formation energy.", "The hull is built from a list of measured and predicted phases of these elements, in the same method. Most of those were relaxed by a learned potential and then loosely by DFT, which in a few left the potential's cell as it was.", "In our tests the cohesive energies of 22 transition metals missed by 0.4 eV per atom on average, and a compound carries its elements' errors in proportion.", "The states at the Fermi level are averaged over about 0.1 eV.", "The formation energy is relative to ferromagnetic fcc Ni, fcc Pt and fcc Cu.", "r²SCAN can give a metal moments that are too large, or that the real one lacks, and can choose the wrong order."], "values": {"formation_energy_eV_per_atom": -0.156, "energy_above_hull_meV_per_atom": 2, "cohesive_energy_eV_per_atom": 5.13, "band_gap_eV": 0.0, "states_at_fermi_level_per_eV_per_atom": 0.61, "unenhanced_sommerfeld_coefficient_mJ_per_K2_per_mol_of_atoms": 1.45, "density_g_per_cm3": 15.99, "volume_Å3_per_atom": 13.3, "magnetic_order": "ferromagnetic", "kind_of_order_is_decided_in_this_method": true, "net_moment_μB_per_formula_unit": 1.63, "formation_energy_with_spin_orbit_eV_per_atom": -0.143, "band_gap_with_spin_orbit_eV": 0.0, "states_at_fermi_level_with_spin_orbit_per_eV_per_atom": 0.63, "dimensions_of_bonding": 3, "is_polar": false, "nearest_neighbours_Å": {"Ni–Pt": 2.63, "Pt–Cu": 2.63}, "neighbours": {"Ni": "8 Pt at 2.63 Å and 4 Cu at 2.74 Å [cuboctahedron]", "Pt": "4 Ni at 2.63 Å, 4 Cu at 2.63 Å and 4 Pt at 2.74 Å [cuboctahedron]", "Cu": "8 Pt at 2.63 Å and 4 Ni at 2.74 Å [cuboctahedron]"}, "shortest_distances_of_other_pairs_Å": {"Ni–Ni": 3.87, "Cu–Cu": 3.87}, "lowest_mixture_of_other_formulas": [{"formula": "PtCu", "space_group": "R-3m", "share_of_atoms": 0.5, "formation_energy_eV_per_atom": -0.184, "structure_is_from": "the Materials Project"}, {"formula": "NiPt", "space_group": "P4/mmm", "share_of_atoms": 0.5, "formation_energy_eV_per_atom": -0.132, "structure_is_from": "the Materials Project"}], "energy_above_that_mixture_meV_per_atom": 2}, "structure": {"cell": {"a": 3.872, "c": 7.1}, "sites": [["Ni", "2a", 0, 0, 0], ["Pt", "4d", 0, 0.5, 0.25], ["Cu", "2b", 0, 0, 0.5]], "relaxed_in": "r²SCAN", "before_relaxation": {"source": "a calculated one from the Alexandria database", "space_group": "I4/mmm", "cell": {"a": 3.88, "c": 7.275}, "sites": [["Ni", "2a", 0, 0, 0], ["Pt", "4d", 0, 0.5, 0.25], ["Cu", "2b", 0, 0, 0.5]]}}, "notes_on_the_results": {"notes": ["Another structure of this formula, one from Alexandria in space group R-3m, lies 24 meV per atom above the crystal."]}, "run_times": {"relaxation_and_ground_state": ["The learned potential PET-OMat, first guess at the structure, which DFT may not use (4 atoms): 7 s on 4 vCPUs (AMD EPYC).", "Our DFT code, r²SCAN single point, 11 runs: from 6 s (4 atoms, 800 k-points, spin-polarised, light settings) to 60 s (16 atoms, 200 k-points, spin-polarised, light settings) on 4 vCPUs (Intel Xeon), summing to 4.0 min.", "Our DFT code, r²SCAN single point, 2 runs (spin-polarised, light settings): 18 s (8 atoms, 500 k-points) and 25 s (16 atoms, 256 k-points) on 16 vCPUs (Intel Xeon).", "Our DFT code, r²SCAN relaxation (4 atoms, 800 k-points, spin-polarised, 4 steps): 19 s on 4 vCPUs (Intel Xeon).", "Our DFT code, r²SCAN relaxation (4 atoms, 3,888 k-points, spin-polarised, 4 steps): 30 s on 16 vCPUs (Intel Xeon).", "Our DFT code, r²SCAN single point with band energies (4 atoms, 3,888 k-points, bands at 336 k-points, spin-polarised): 8 s on 16 vCPUs (AMD EPYC).", "Our DFT code, r²SCAN single point with density of states (4 atoms, 15×15×15 k-mesh, spin-polarised): 11 s on 16 vCPUs (Intel Xeon).", "Our DFT code, r²SCAN+SOC single point with density of states (4 atoms, 15×15×15 k-mesh): 49 s on 16 vCPUs (Intel Xeon).", "Together these used 55 vCPU-minutes."]}}